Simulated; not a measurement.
{"property": "the formation energy and dipole of a step, from a vicinal face", "crystal": "bcc W", "terrace": "(100)", "step": "the step along [010]", "vicinal_face": "(301)", "PBEsol_sizes_ang": {"terraces' width": 4.73, "step's period": 3.16, "step's height": 1.58}, "series": ["The step along [010] on W(100), by the terraces' width", "The step along [010] between (100) terraces, on the (301) faces of bcc crystals, by the crystal"], "method": "Plane-wave PAW DFT in VASP 6.6.1, in r²SCAN+rVV10, PBEsol, RPBE and LDA, with the dataset W_sv (made for PBE), a cutoff of 400 eV and 0.3 eV of first-order Methfessel–Paxton smearing, from which the energies are extrapolated to none. In rVV10, b is 11.95. PBEsol relaxed the atoms, keeping their symmetry, until no force passed 0.005 eV/Å, with rough real-space projectors and 45 k-points in the whole zone. Each method's energy is a single point on that structure, stretched to the method's own bulk lattice, on 253 k-points in PBEsol and as dense a mesh in the others. Each slab's energy includes a small correction for the truncation of its Ewald sum. The runs have no spin. There is no spin–orbit, zero-point or thermal term. No reconstruction was tried, though some real faces and edges have one.", "definitions": "A vicinal face is a regular staircase of terraces and steps, each one layer high. The step's energy is the face's energy less that of its terraces, for each period or length of step, so it includes the steps' interaction at this spacing. The terraces' part is read from a straight line through the energies of relaxed flat slabs of 5 to 16 layers, whose single points have 1250 k-points, at as many W atoms for the area projected on the terrace. That fit, and the mean that gives the terrace's work function, weight the thicker slabs more. The dipole is the fall in the work function from the flat terrace's, times the face's area for each period of step and the vacuum's permittivity, and is positive with its positive end outward. Each slab was cut from the bulk crystal with a centre of inversion, so that its two faces are alike, and no atom is held. Lengths are in Å, and atoms are listed from the outermost in. Neighbours are those within 3.28 Å as cut. An atom's move and the mean change in its distances to them are from the slab as cut. Its d centre is the mean energy of its filled d states, relative to the Fermi level.", "known_errors": "This method missed our check against 13 measured step energies, some of which are free energies at high temperature. r²SCAN+rVV10's median error was 17% (PBEsol 11%, LDA 14%, RPBE 41%), within our mark of 20%, but only 61% of clearly different pairs came in the right order, where we asked for 80%. Its eight values on Cu, Ag, Pt and Pb were all within 20%, and two on TiN(100) within 31%. On Nb(110) it was five times the measured value, whose surface probably held oxygen. Its dipoles were 28% under the measured one on Cu(111), and 76% under on Pt(111). In PBEsol tests, steps' energies on Cu(111), Cu(100), Ru(0001), Mo(110) and Ir(111) stayed within ±1.5% in slabs 16 to 24 Å thick. Al's were up to 17% higher at 18 Å than at 24 Å with a denser k-mesh and wider smearing, and their dipoles were up to 3.5 times as large, or of the other sign. From 24 to 36 Å, four of Al's then stayed within ±3%, though their dipoles still moved by 10 to 28%. One on Ir(110) varied by ±9% from 18 to 30 Å, one on Pb(100) by ±10% from 18 to 24 Å, and one on Pb(111) by ±13% from 18 to 36 Å. On wide terraces of Cu and Ag, a k-mesh 1.7 times as dense each way moved them by 1 to 3%. Relaxing in each method moved those on Cu, Ru, Mo and TiN(100) by at most 0.5%. None of 13 steps found a lower structure when shaken in a cell twice as long.", "step_energy_meV_per_period": {"r²SCAN+rVV10": -75, "PBEsol": -21, "RPBE": -59, "LDA": -5}, "step_energy_meV_per_ang": {"r²SCAN+rVV10": -23.7, "PBEsol": -6.6, "RPBE": -18.3, "LDA": -1.6}, "agreement": "Its sign is too close to tell in at least one method, which is within 10 meV of zero.", "changes_in_PBEsol's_energy_per_period_in_numerical_checks": {"a slab about 13 Å thick in place of 18": "+13 meV (64%)", "a k-mesh about 1.25 times as coarse each way": "+0 meV (1%)", "the two flat slabs of the nearest thicknesses in place of the line through all": "+4 meV (21%)"}, "trial_with_spin": "In r²SCAN+rVV10, on the relaxation's k-mesh and begun with 1 μB on each transition-metal atom, the thinner slab kept no moment over 0.05 μB.", "vicinal_face's_surface_energy_J_per_m2": {"r²SCAN+rVV10": 4.429, "PBEsol": 4.122, "RPBE": 3.586, "LDA": 4.188}, "vicinal_face's_work_function_eV": {"r²SCAN+rVV10": 4.19, "PBEsol": 4.17, "RPBE": 3.94, "LDA": 4.37}, "step_dipole_debye_per_period": {"r²SCAN+rVV10": 0.007, "PBEsol": 0.02, "RPBE": 0.006, "LDA": 0.021}, "change_in_PBEsol's_dipole_on_the_thinner_slab": "+0.000 debye", "in_PBEsol": {"missing_neighbours_per_period_beyond_the_terraces'": 1.0, "estimate_from_the_terrace's_energy_and_square_roots_of_neighbour_counts_meV_per_period": 488, "fall_in_the_step's_energy_by_relaxation_meV_per_period": 40, "slab": {"face": "(301)", "atoms": {"W": 17}, "thickness_in_the_terrace's_layers": 11.3, "cell_ang": [[3.156, 0.0, 0.0], [1.578, 4.991, 0.0], [0.0, 0.0, 28.0]], "upper_face's_atoms_that_lack_neighbours": ["W at 3.16 4.05 21.78; 8 neighbours; moved by +0.00 +0.06 -0.20; bonds -3.0%; d centre -2.27 eV", "W at 3.16 0.96 20.98; 11 neighbours; moved by +0.00 -0.04 +0.00; bonds -0.8%; d centre -2.60 eV", "W at 1.58 2.98 20.00; 13 neighbours; moved by +0.00 -0.02 +0.02; bonds -0.5%; d centre -3.09 eV"]}}, "terrace's_surface_energy_J_per_m2": {"r²SCAN+rVV10": 4.748, "PBEsol": 4.368, "RPBE": 3.842, "LDA": 4.42}, "terrace's_work_function_eV": {"r²SCAN+rVV10": 4.21, "PBEsol": 4.22, "RPBE": 3.95, "LDA": 4.42}, "bulk_lattices_ang": {"r²SCAN+rVV10": {"a": 3.168}, "PBEsol": {"a": 3.156}, "RPBE": {"a": 3.198}, "LDA": {"a": 3.142}}, "doubts": ["Some of these results are doubtful; see the notes after them."], "notes_on_the_results": {"doubts": ["A numerical check moves PBEsol's -21 meV by 13 meV, so the values may be off by about as much.", "The energy is negative in r²SCAN+rVV10, PBEsol and RPBE, by which the unreconstructed terrace may be unstable against forming steps."]}, "run_times": ["r²SCAN+rVV10 fit of a bulk lattice, in VASP (1 atoms): 93 s on 16 vCPUs (AMD EPYC).", "PBEsol fit of a bulk lattice, in VASP (1 atoms): 35 s on 16 vCPUs (AMD EPYC).", "RPBE fit of a bulk lattice, in VASP (1 atoms): 32 s on 16 vCPUs (AMD EPYC).", "LDA fit of a bulk lattice, in VASP (1 atoms): 31 s on 16 vCPUs (AMD EPYC).", "PBEsol relaxation of a slab, in VASP, 14 runs (5 to 17 atoms): 97 to 1,863 s each on 16 vCPUs (AMD EPYC, Intel Xeon).", "r²SCAN+rVV10 single point of a slab, in VASP, 14 runs (5 to 17 atoms): 161 to 2,533 s each on 16 vCPUs (AMD EPYC).", "PBEsol single point of a slab, in VASP, 16 runs (5 to 17 atoms): 114 to 1,319 s each on 16 vCPUs (AMD EPYC, Intel Xeon).", "RPBE single point of a slab, in VASP, 14 runs (5 to 17 atoms): 90 to 1,036 s each on 16 vCPUs (AMD EPYC, Intel Xeon).", "LDA single point of a slab, in VASP, 15 runs (5 to 17 atoms): 77 to 1,094 s each on 16 vCPUs (AMD EPYC, Intel Xeon)."]}